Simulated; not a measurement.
{"formula": "PtCu5", "space_group": "C2/m", "property": "optical response and colour of a metal", "method": {"name": "r²SCAN", "program": "dft", "known_error": "In our tests on 21 metals, its reflectance near 633 nm missed the measured one by 4 percentage points in the median, but by 19 to 28 in copper, TiN and AuAl₂, and in an earlier test by 38 in VN."}, "notes": ["The spectrum is that of independent particles, without local fields or spin–orbit coupling. The free electrons' damping isn't calculated, but taken as 0.1 eV. The transitions between bands are smeared by 0.1 eV, and their lifetimes, which would smooth peaks and dips, are left out.", "A reflectance is a flat surface's at normal incidence, and the colour is that of its mirror reflection in daylight. They and ε are means over polarisations. The film is free-standing and has that mean ε, and the sunlight is AM1.5G. The sphere is far smaller than the wavelength, and a value for a range is a mean over photon energy.", "r²SCAN puts the filled d bands of Cu too high, so any transitions from them begin too low, in a true metal by some tenths of an eV.", "The lowest plasmon is taken as the first energy at which ε₁ rises through zero with an ε₂ under 2, or under 5 if that zero is sharp."], "values": {"unscreened_plasma_energy_of_free_electrons_eV": 6.65, "least_unscreened_plasma_energy_over_polarisations_eV": 6.29, "polarisation_of_plasmon_and_onset": "in the direction in which the crystal conducts best", "lowest_plasmon_eV": null, "interband_onset_eV": null, "reflectance_percent": {"450 nm": 58, "550 nm": 62, "633 nm": 67, "650 nm": 67}, "permittivity_at_633_nm": {"ε1": -11, "ε2": 16}, "interband_ε2": {"0.5 eV": 52, "0.75 eV": 30, "1 eV": 32, "1.25 eV": 23, "1.5 eV": 20, "2 eV": 15, "3 eV": 9.5, "5 eV": 5.4}, "plasmonic_quality_−ε1/ε2_at_633_nm": 0.68, "colour_CIELAB": {"L*": 83, "a*": 1, "b*": 5, "C*": 5}, "sunlight_absorbed_by_an_opaque_piece_percent": 30, "daylight_through_a_10_nm_film_percent": 28, "width_of_hyperbolic_range_eV": 0.0, "absorption_of_a_small_sphere_in_water_um2_per_um3": {"400 to 700 nm": 20, "700 to 1350 nm": 4.2}, "mean_interband_ε2_from_800_to_2500_nm": 29}, "structure": {"cell": {"a": 8.102, "b": 3.674, "c": 5.164, "beta": 108.05}, "sites": [["Pt", "2a", 0, 0, 0], ["Cu", "2c", 0, 0, 0.5], ["Cu", "4i", 0.3295, 0, 0.6606], ["Cu", "4i", 0.3346, 0, 0.1751]], "relaxed_in": "r²SCAN", "starting_structure": "a calculated one from the Alexandria database"}, "ground_state": {"method": "r²SCAN", "program": "dft", "energy_above_hull_meV_per_atom": 10, "magnetic_order": "none"}, "notes_on_the_results": {"notes": ["The free electrons' plasma energy is 6.65 eV (7.2 at 24° from a, 6.5 along b and 6.3 at 42° from c). The plasmon is given for light polarised in the direction in which the crystal conducts best. That polarisation's ε₁ first rises through zero at 5.17 eV, but with an ε₂ of 5.4 that is too damped to count as a plasmon. That polarisation has no plasmon up to 24 eV.", "For light polarised in the direction in which the crystal conducts best, the ε₂ of the transitions between bands is already over 1 at 0.3 eV, the lowest energy that is looked at, so no onset is given.", "At 633 nm, depending on the polarisation, the reflectance runs from 65 to 68%, a contrast of 4 points by the unrounded values.", "The absorption of a small sphere of it in water has no strong, clear peak between 0.5 and 5 eV, but rises to 74 μm² per μm³ by 5 eV. The sphere's plasmon needs ε₁ near −3.5 and a small ε₂.", "From 5.15 eV to 5.48 eV, ε₁ is negative for one polarisation and positive for another. But to count as hyperbolic it has to be larger in size than ε₂ in both, and no such range is 0.05 eV wide. Within that stretch it comes nearest at 5.28 eV, where ε is −0.26 + 5.6i at 35° from c and 0.25 + 5.6i along b."]}, "run_times": {"this_property": ["r²SCAN single point with independent-particle optics (6 atoms, 972 k-points, 88 bands, k·p interpolation between the k-points): 2.5 min on 4 vCPUs (AMD EPYC)."]}}